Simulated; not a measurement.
{"material": "Eu on β-Ga₂O₃(100)", "family": "contacts to zinc oxide and gallium oxide", "design": {"semiconductor": "beta-Ga2O3", "face": "(100)", "contact": "Eu"}, "name": "Eu on β-Ga₂O₃(100)", "semiconductor": "beta-Ga2O3", "semiconductor_face": "(100)", "contact": "Eu", "contact_structure": "bcc", "contact_space_group": "Im-3m", "spin": "parallel moments", "terminating_element": null, "segregated_element": null, "method": "Periodic cells of alternating semiconductor and contact, each with two interfaces and its own orientation of the contact, which takes the strain. The learned potential PET-MAD chose each cell's endings and arrangement. The DFT code then relaxed all but the semiconductor's middle in r²SCAN (PAW, 480 eV). A barrier joins r²SCAN's Fermi level to the bulk's HSE06 band edges through the electrostatic potential in that middle. It and the interface energy are means of the cell's two interfaces. The interface energy is against the bulk semiconductor and the strained contact, whose strain energy is the learned potential's, at the chemical potentials given, which are in the middle of any range that is left free, and against the pure element for any added atoms. That with no reservoir has each cell at the potentials that favour it least, of those that the two crystals allow. A relaxation has settled once its forces are under 0.12 eV/Å and the next step promises under 0.03 eV, or once they are under 0.35 eV/Å and two steps have gained under 0.03 eV.", "check_against_measurements": {"summary": "This method failed its comparison with measurements on such contacts. Against published electron barriers of 28 contacts on ZnO and β-Ga₂O₃, it was 0.57 eV off (root mean square), and 0.28 eV too low on average. The difference between two contacts was 0.75 eV off, which is worse than the 0.25 eV of predicting none, as it makes barriers vary with the metal far more than measured ones do. Compounds and interface energies are unchecked. That comparison came before the search was made to favour stoichiometric faces, and a rerun of most of its cases was still worse than predicting none. The calculated gaps of ZnO and β-Ga₂O₃ are only 2.50 and 4.19 eV, against a measured 3.35 (as quoted in Allen's thesis, University of Canterbury, 2008) and 4.88 (as quoted by Mock et al., Physical Review B 96, 245205, 2017), so hole barriers are probably too low. So these values are this method's, and aren't known to be a real contact's.", "properties": {}}, "notes": ["every interface is clean and at 0 K; the search lets the outer 3 to 4 Å of each crystal mix, which for a reactive metal can take up most or all of the contact, as that may be only 11 Å thick", "the search is short and can miss the lowest arrangement, and the barriers have no image lowering or band bending", "the k-mesh is shifted to leave out the zone's centre, so states at a band's very edge aren't sampled; a negative barrier means that the Fermi level lies in the band, and its size is rough", "the learned potential was given Sr in place of Eu", "in choosing the cells, any more or less O than a stoichiometric face has was priced at whichever end of the semiconductor's range of chemical potentials favours it least", "the learned potential has no spin; in r²SCAN the moments were set parallel and no other order was tried, though the real crystal may be antiferromagnetic or nonmagnetic"], "caution": "Some of these results are doubtful; see the notes after them.", "electron_barrier_eV": -0.02, "hole_barrier_eV": 4.21, "hse06_band_gap_eV": 4.19, "interface_energy_J_per_m2": -4.3, "interface_energy_with_no_reservoir_J_per_m2": -2.68, "values_are": "means over the cells", "cells_without_a_result": 1, "barrier_standard_error_eV": 0.19, "barrier_standard_error_is": "from the 0.27 eV by which such a contact's cells usually scatter", "chemical_potentials_against_the_elements_eV": {"Ga": -2.61, "O": -1.74, "Eu": 0.0}, "cells": [{"contact_face": "(211)", "contact_strains_percent": [0.5, -3.4], "area_angstrom2": 70.6, "formula": "Eu21Ga65O106", "electron_barrier_eV": -0.08, "hole_barrier_eV": 4.26, "interface_energy_J_per_m2": -4.44, "rough_electron_barriers_at_the_semiconductors_upper_and_lower_faces_from_the_field_in_its_middle_eV": [-0.27, 0.11], "k_mesh": [4, 2, 1], "largest_force_eV_per_angstrom": 0.803, "relaxation_settled": false, "thickest_mixed_layer_angstrom": 4.6, "contact_atoms": 21, "contact_atoms_over_3.6_angstrom_from_the_semiconductors": 0, "structure_from_the_learned_potential": {"lattice_angstrom": [[6.077, 0.0, 0.0], [0.0, 11.616, 0.0], [-1.206, -1.193, 38.093]], "species": ["O", "O", "Eu", "O", "Eu", "Ga", "Eu", "Eu", "O", "O", "O", "O", "Eu", "Ga", "O", "Ga", "O", "Eu", "O", "O", "O", "O", "Ga", "Ga", "O", "O", "O", "O", "Ga", "O", "Ga", "Ga", "Ga", "Ga", "Ga", "O", "O", "O", "O", "O", "O", "O", "O", "Ga", "Ga", "Ga", "Ga", "Ga", "Ga", "O", "Ga", "Ga", "O", "O", "O", "O", "O", "O", "O", "O", "O", "O", "O", "O", "O", "O", "O", "Ga", "Ga", "Ga", "Ga", "Ga", "Ga", "Ga", "Ga", "O", "O", "O", "O", "O", "O", "O", "O", "Ga", "Ga", "Ga", "Ga", "Ga", "Ga", "Ga", "Ga", "O", "O", "O", "O", "O", "O", "O", "O", "O", "O", "O", "O", "O", "O", "O", "O", "Ga", "Ga", "Ga", "Ga", "Ga", "Ga", "Ga", "Ga", "O", "O", "O", "O", "O", "O", "O", "O", "Ga", "Ga", "Ga", "Ga", "Ga", "Ga", "Ga", "Ga", "O", "O", "O", "O", "O", "O", "O", "O", "O", "O", "O", "O", "O", "O", "Ga", "Ga", "O", "Ga", "Ga", "O", "Ga", "Ga", "Ga", "Ga", "O", "O", "O", "O", "O", "O", "O", "O", "Ga", "Ga", "Ga", "Ga", "Ga", "Ga", "O", "O", "Eu", "O", "O", "O", "Eu", "O", "Eu", "Eu", "Eu", "O", "Eu", "Eu", "Eu", "Eu", "O", "Eu", "Eu", "Eu", "Eu", "Eu", "Eu"], "cartesian_positions_angstrom": [[2.059, -0.105, -18.315], [5.916, 9.057, -16.33], [2.71, 1.23, -16.384], [1.052, 2.956, -16.308], [2.205, 4.961, -15.61], [5.69, 1.897, -15.549], [1.459, 9.8, -14.484], [4.891, 7.814, -14.19], [0.679, 6.186, -14.06], [2.475, 0.31, -14.122], [3.472, 5.88, -13.872], [0.098, 2.087, -13.68], [5.161, 4.346, -13.328], [1.78, 1.661, -13.072], [2.826, 8.549, -13.06], [2.097, 6.8, -13.043], [5.85, 9.542, -12.968], [4.645, 0.129, -12.935], [3.137, 2.837, -12.832], [1.705, 7.089, -11.237], [4.632, 7.515, -11.183], [1.364, 1.414, -11.189], [5.886, 9.046, -11.1], [2.988, 8.729, -11.041], [1.48, 4.079, -10.961], [1.496, 9.972, -10.965], [4.714, 4.281, -10.952], [4.351, 10.261, -10.929], [3.169, 3.061, -10.901], [4.617, 1.628, -10.892], [0.042, 2.84, -10.585], [4.642, 6.005, -10.075], [1.577, 5.704, -10.009], [1.484, 11.53, -10.022], [4.49, 0.096, -9.777], [6.021, 8.724, -9.087], [3.127, 5.819, -9.054], [2.995, 8.637, -9.055], [0.058, 5.886, -9.025], [0.015, 0.088, -8.955], [3.07, 2.905, -8.949], [2.911, 0.158, -8.93], [0.043, 2.864, -8.763], [1.462, 8.706, -8.002], [4.518, 8.714, -7.988], [4.547, 2.939, -7.789], [1.607, 2.91, -7.785], [3.072, 5.789, -7.06], [0.031, 5.768, -7.051], [4.516, 10.334, -7.116], [6.061, 11.514, -7.013], [2.986, 11.51, -6.996], [1.482, 10.289, -7.048], [1.57, 4.564, -7.03], [4.582, 4.562, -6.986], [4.566, 7.169, -6.945], [1.522, 7.165, -6.946], [4.536, 1.326, -6.887], [1.526, 1.326, -6.846], [0.012, 5.964, -5.076], [-0.015, 0.138, -5.072], [3.046, 5.969, -5.073], [3.035, 0.138, -5.06], [0.0, 8.578, -4.931], [0.0, 2.77, -4.931], [3.038, 8.578, -4.931], [3.038, 2.77, -4.931], [1.519, 7.369, -4.864], [1.519, 1.561, -4.864], [4.557, 7.369, -4.864], [4.557, 1.561, -4.864], [0.0, 4.38, -4.054], [0.0, 10.188, -4.054], [3.038, 4.38, -4.054], [3.038, 10.188, -4.054], [1.519, 4.423, -3.02], [1.519, 10.231, -3.02], [4.557, 4.423, -3.02], [4.557, 10.231, -3.02], [1.519, 7.234, -2.931], [1.519, 1.426, -2.931], [4.557, 7.234, -2.931], [4.557, 1.426, -2.931], [3.038, 7.276, -1.897], [3.038, 1.469, -1.897], [0.0, 7.276, -1.897], [0.0, 1.469, -1.897], [1.519, 4.288, -1.087], [1.519, 10.096, -1.087], [4.557, 4.288, -1.087], [4.557, 10.096, -1.087], [3.038, 3.079, -1.02], [3.038, 8.886, -1.02], [0.0, 3.079, -1.02], [0.0, 8.886, -1.02], [3.038, 5.69, -0.913], [3.038, 11.498, -0.913], [0.0, 5.69, -0.913], [0.0, 11.498, -0.913], [1.519, 4.504, 0.913], [1.519, 10.312, 0.913], [4.557, 4.504, 0.913], [4.557, 10.312, 0.913], [1.519, 7.116, 1.02], [1.519, 1.308, 1.02], [4.557, 7.116, 1.02], [4.557, 1.308, 1.02], [3.038, 5.907, 1.087], [3.038, 0.099, 1.087], [0.0, 5.907, 1.087], [0.0, 0.099, 1.087], [1.519, 2.918, 1.897], [1.519, 8.726, 1.897], [4.557, 2.918, 1.897], [4.557, 8.726, 1.897], [3.038, 2.961, 2.931], [3.038, 8.769, 2.931], [0.0, 2.961, 2.931], [0.0, 8.769, 2.931], [3.038, 5.772, 3.02], [3.038, 11.58, 3.02], [0.0, 5.772, 3.02], [0.0, 11.58, 3.02], [4.557, 5.814, 4.054], [4.557, 0.006, 4.054], [1.519, 5.814, 4.054], [1.519, 0.006, 4.054], [3.038, 2.826, 4.864], [3.038, 8.634, 4.864], [0.0, 2.826, 4.864], [0.0, 8.634, 4.864], [4.557, 1.616, 4.931], [4.557, 7.424, 4.931], [1.519, 1.616, 4.931], [1.519, 7.424, 4.931], [4.555, 4.267, 5.111], [4.546, 10.043, 5.091], [1.551, 4.269, 5.106], [1.502, 10.039, 5.084], [0.032, 3.015, 6.853], [3.037, 3.053, 6.894], [3.02, 8.866, 6.932], [6.062, 8.84, 6.962], [0.052, 5.684, 7.084], [6.035, 11.468, 7.019], [4.658, 4.401, 7.041], [1.512, 4.404, 7.05], [2.983, 11.461, 7.038], [1.468, 10.266, 7.041], [4.523, 10.274, 7.053], [3.088, 5.617, 7.452], [5.992, 1.469, 7.881], [3.0, 1.475, 7.873], [3.073, 7.415, 8.029], [6.084, 7.29, 7.99], [4.746, 4.108, 8.961], [4.494, 1.445, 8.914], [1.532, 4.19, 8.981], [1.453, 1.482, 8.963], [1.453, 10.193, 9.031], [1.538, 7.363, 9.12], [4.493, 10.088, 9.034], [4.574, 7.202, 9.094], [3.153, 4.903, 9.428], [2.973, 10.331, 10.025], [6.012, 10.228, 10.045], [0.107, 4.85, 10.03], [1.376, 1.159, 10.803], [1.496, 7.678, 11.171], [5.945, 11.746, 11.141], [2.949, 0.242, 11.145], [4.49, 2.332, 11.147], [2.952, 9.029, 11.354], [0.028, 8.974, 11.412], [3.395, 4.872, 11.227], [4.498, 7.083, 11.568], [1.117, 2.47, 12.037], [4.422, 10.502, 12.728], [1.627, 4.726, 12.749], [1.142, 8.657, 14.06], [4.824, 8.592, 14.373], [1.276, 1.262, 14.192], [4.415, 10.062, 16.218], [4.159, 2.389, 15.974], [4.472, 6.59, 15.67], [1.863, 2.177, 16.323], [1.336, 12.015, 17.95], [1.336, 4.206, 17.464], [1.411, 8.403, 18.515], [4.454, 2.396, 20.038], [4.467, 6.23, 20.204], [4.668, 9.811, 20.409]]}, "structure_relaxed_in_r2scan": {"lattice_angstrom": [[6.077, 0.0, 0.0], [0.0, 11.616, 0.0], [-0.801, -0.863, 36.883]], "species": ["O", "O", "Eu", "O", "Eu", "Ga", "Eu", "Eu", "O", "O", "O", "O", "Eu", "Ga", "O", "Ga", "O", "Eu", "O", "O", "O", "O", "Ga", "Ga", "O", "O", "O", "O", "Ga", "O", "Ga", "Ga", "Ga", "Ga", "Ga", "O", "O", "O", "O", "O", "O", "O", "O", "Ga", "Ga", "Ga", "Ga", "Ga", "Ga", "O", "Ga", "Ga", "O", "O", "O", "O", "O", "O", "O", "O", "O", "O", "O", "O", "O", "O", "O", "Ga", "Ga", "Ga", "Ga", "Ga", "Ga", "Ga", "Ga", "O", "O", "O", "O", "O", "O", "O", "O", "Ga", "Ga", "Ga", "Ga", "Ga", "Ga", "Ga", "Ga", "O", "O", "O", "O", "O", "O", "O", "O", "O", "O", "O", "O", "O", "O", "O", "O", "Ga", "Ga", "Ga", "Ga", "Ga", "Ga", "Ga", "Ga", "O", "O", "O", "O", "O", "O", "O", "O", "Ga", "Ga", "Ga", "Ga", "Ga", "Ga", "Ga", "Ga", "O", "O", "O", "O", "O", "O", "O", "O", "O", "O", "O", "O", "O", "O", "Ga", "Ga", "O", "Ga", "Ga", "O", "Ga", "Ga", "Ga", "Ga", "O", "O", "O", "O", "O", "O", "O", "O", "Ga", "Ga", "Ga", "Ga", "Ga", "Ga", "O", "O", "Eu", "O", "O", "O", "Eu", "O", "Eu", "Eu", "Eu", "O", "Eu", "Eu", "Eu", "Eu", "O", "Eu", "Eu", "Eu", "Eu", "Eu", "Eu"], "cartesian_positions_angstrom": [[1.814, -0.29, -17.552], [6.416, 8.841, -16.53], [2.556, 1.376, -16.124], [0.954, 3.041, -15.979], [1.95, 5.181, -15.656], [5.566, 1.84, -15.306], [1.514, 9.87, -14.467], [4.807, 7.803, -14.358], [0.511, 6.227, -13.92], [2.479, 0.319, -13.894], [3.324, 5.949, -13.839], [0.01, 2.142, -13.349], [4.956, 4.333, -13.475], [1.733, 1.706, -12.96], [2.834, 8.581, -13.01], [1.97, 6.877, -13.0], [5.895, 9.35, -12.995], [4.671, 0.043, -13.008], [3.081, 2.902, -12.761], [1.602, 7.198, -11.172], [4.596, 7.523, -11.099], [1.452, 1.489, -11.034], [5.95, 8.95, -11.116], [3.014, 8.773, -11.028], [1.485, 4.124, -10.871], [1.499, 9.999, -10.935], [4.695, 4.293, -10.966], [4.418, 10.231, -10.946], [3.144, 3.049, -10.871], [4.62, 1.621, -10.868], [0.026, 2.876, -10.636], [4.617, 5.978, -10.072], [1.544, 5.757, -9.992], [1.493, 11.55, -9.976], [4.514, 0.084, -9.816], [6.04, 8.714, -9.034], [3.1, 5.848, -9.024], [3.008, 8.674, -9.007], [0.024, 5.896, -8.986], [0.01, 0.067, -8.913], [3.077, 2.9, -8.905], [2.958, 0.101, -8.899], [0.029, 2.87, -8.775], [1.478, 8.717, -7.975], [4.535, 8.718, -7.968], [4.556, 2.93, -7.789], [1.587, 2.914, -7.805], [3.065, 5.776, -7.06], [0.019, 5.76, -7.047], [4.533, 10.31, -7.015], [6.068, 11.504, -7.001], [3.006, 11.502, -6.99], [1.496, 10.285, -6.978], [1.556, 4.554, -6.99], [4.574, 4.549, -6.947], [4.563, 7.162, -6.902], [1.523, 7.159, -6.909], [4.547, 1.319, -6.849], [1.531, 1.326, -6.833], [0.007, 5.971, -5.046], [-0.009, 0.15, -5.036], [3.041, 5.974, -5.043], [3.034, 0.15, -5.028], [0.0, 8.578, -4.931], [0.0, 2.77, -4.931], [3.038, 8.578, -4.931], [3.038, 2.77, -4.931], [1.519, 7.369, -4.864], [1.519, 1.561, -4.864], [4.557, 7.369, -4.864], [4.557, 1.561, -4.864], [0.0, 4.38, -4.054], [0.0, 10.188, -4.054], [3.038, 4.38, -4.054], [3.038, 10.188, -4.054], [1.519, 4.423, -3.02], [1.519, 10.231, -3.02], [4.557, 4.423, -3.02], [4.557, 10.231, -3.02], [1.519, 7.234, -2.931], [1.519, 1.426, -2.931], [4.557, 7.234, -2.931], [4.557, 1.426, -2.931], [3.038, 7.276, -1.897], [3.038, 1.469, -1.897], [0.0, 7.276, -1.897], [0.0, 1.469, -1.897], [1.519, 4.288, -1.087], [1.519, 10.096, -1.087], [4.557, 4.288, -1.087], [4.557, 10.096, -1.087], [3.038, 3.079, -1.02], [3.038, 8.886, -1.02], [0.0, 3.079, -1.02], [0.0, 8.886, -1.02], [3.038, 5.69, -0.913], [3.038, 11.498, -0.913], [0.0, 5.69, -0.913], [0.0, 11.498, -0.913], [1.519, 4.504, 0.913], [1.519, 10.312, 0.913], [4.557, 4.504, 0.913], [4.557, 10.312, 0.913], [1.519, 7.116, 1.02], [1.519, 1.308, 1.02], [4.557, 7.116, 1.02], [4.557, 1.308, 1.02], [3.038, 5.907, 1.087], [3.038, 0.099, 1.087], [0.0, 5.907, 1.087], [0.0, 0.099, 1.087], [1.519, 2.918, 1.897], [1.519, 8.726, 1.897], [4.557, 2.918, 1.897], [4.557, 8.726, 1.897], [3.038, 2.961, 2.931], [3.038, 8.769, 2.931], [0.0, 2.961, 2.931], [0.0, 8.769, 2.931], [3.038, 5.772, 3.02], [3.038, 11.58, 3.02], [0.0, 5.772, 3.02], [0.0, 11.58, 3.02], [4.557, 5.814, 4.054], [4.557, 0.006, 4.054], [1.519, 5.814, 4.054], [1.519, 0.006, 4.054], [3.038, 2.826, 4.864], [3.038, 8.634, 4.864], [0.0, 2.826, 4.864], [0.0, 8.634, 4.864], [4.557, 1.616, 4.931], [4.557, 7.424, 4.931], [1.519, 1.616, 4.931], [1.519, 7.424, 4.931], [4.549, 4.248, 5.051], [4.54, 10.029, 5.038], [1.542, 4.249, 5.056], [1.502, 10.032, 5.041], [-0.02, 3.021, 6.826], [3.054, 3.018, 6.834], [3.026, 8.867, 6.885], [6.062, 8.862, 6.886], [0.025, 5.638, 7.011], [6.028, 11.435, 6.977], [4.599, 4.405, 7.054], [1.521, 4.397, 7.036], [2.993, 11.45, 6.989], [1.482, 10.254, 7.061], [4.513, 10.249, 7.066], [3.069, 5.619, 7.282], [5.958, 1.447, 7.821], [3.024, 1.458, 7.852], [3.06, 7.36, 7.958], [6.074, 7.268, 7.881], [4.686, 4.168, 9.002], [4.501, 1.477, 8.907], [1.523, 4.063, 8.898], [1.441, 1.427, 8.824], [1.475, 10.193, 9.058], [1.506, 7.37, 8.926], [4.459, 10.123, 9.046], [4.59, 7.312, 8.963], [3.076, 4.916, 9.599], [2.965, 10.25, 10.149], [6.007, 10.122, 10.062], [0.134, 4.605, 10.043], [1.334, 1.105, 10.622], [1.602, 6.573, 10.905], [5.951, 11.696, 11.113], [2.874, 0.247, 11.195], [4.526, 2.136, 11.318], [3.066, 9.111, 11.568], [-0.1, 9.031, 11.528], [3.406, 2.594, 13.356], [4.522, 7.18, 11.419], [0.888, 2.49, 11.719], [4.566, 10.371, 12.883], [1.839, 4.247, 12.842], [1.369, 8.412, 13.319], [5.008, 8.015, 14.004], [1.642, 1.029, 13.699], [4.473, 9.02, 16.029], [4.333, 1.899, 15.528], [4.82, 5.783, 14.726], [1.954, 1.719, 15.913], [1.36, 11.44, 17.133], [1.455, 3.794, 16.8], [1.34, 8.18, 18.913], [4.72, 2.682, 19.168], [4.57, 6.383, 18.898], [4.753, 10.084, 19.614]]}}, {"contact_face": "(110)", "contact_strains_percent": [4.5, -3.4], "area_angstrom2": 70.6, "formula": "Eu24Ga66O107", "electron_barrier_eV": 0.04, "hole_barrier_eV": 4.15, "interface_energy_J_per_m2": -4.17, "rough_electron_barriers_at_the_semiconductors_upper_and_lower_faces_from_the_field_in_its_middle_eV": [0.17, -0.1], "k_mesh": [4, 2, 1], "largest_force_eV_per_angstrom": 0.209, "relaxation_settled": true, "thickest_mixed_layer_angstrom": 4.4, "contact_atoms": 24, "contact_atoms_over_3.6_angstrom_from_the_semiconductors": 2, "structure_from_the_learned_potential": {"lattice_angstrom": [[-6.077, 0.0, 0.0], [-3.038, -11.616, 0.0], [3.228, -0.069, 40.615]], "species": ["O", "O", "Ga", "O", "Eu", "Eu", "Eu", "Eu", "O", "O", "Eu", "O", "O", "O", "O", "O", "Ga", "Ga", "O", "O", "O", "Ga", "Ga", "Ga", "Ga", "Ga", "Ga", "O", "O", "O", "O", "O", "O", "O", "O", "Ga", "Ga", "Ga", "Ga", "Ga", "Ga", "Ga", "O", "O", "O", "Ga", "O", "O", "O", "O", "O", "O", "O", "O", "O", "O", "O", "O", "O", "Ga", "Ga", "Ga", "Ga", "Ga", "Ga", "Ga", "Ga", "O", "O", "O", "O", "O", "O", "O", "O", "Ga", "Ga", "Ga", "Ga", "Ga", "Ga", "Ga", "Ga", "O", "O", "O", "O", "O", "O", "O", "O", "O", "O", "O", "O", "O", "O", "O", "O", "Ga", "Ga", "Ga", "Ga", "Ga", "Ga", "Ga", "Ga", "O", "O", "O", "O", "O", "O", "O", "O", "Ga", "Ga", "Ga", "Ga", "Ga", "Ga", "Ga", "Ga", "O", "O", "O", "O", "O", "O", "O", "O", "O", "O", "O", "O", "O", "O", "O", "O", "Ga", "Ga", "Ga", "Ga", "Ga", "Ga", "Ga", "Ga", "O", "O", "O", "O", "O", "O", "O", "O", "Ga", "Ga", "Ga", "Ga", "Ga", "Ga", "Ga", "O", "O", "O", "O", "O", "O", "O", "O", "Ga", "Eu", "Eu", "Eu", "Eu", "O", "O", "O", "Ga", "O", "O", "O", "Eu", "Eu", "Eu", "Eu", "Eu", "Eu", "Eu", "Eu", "Eu", "Eu", "Eu", "Eu", "Eu", "Eu", "Eu"], "cartesian_positions_angstrom": [[-1.74, -2.985, -15.826], [-2.352, -9.446, -15.673], [-4.792, -5.818, -15.969], [-5.709, -1.045, -14.478], [-0.916, -3.02, -13.605], [-7.22, -7.918, -14.308], [-3.711, -10.299, -13.838], [-3.898, -0.517, -13.014], [-3.25, -2.898, -13.023], [-3.047, -8.241, -12.935], [-3.835, -5.866, -12.905], [-4.602, -10.023, -11.244], [-7.522, -10.088, -11.216], [-1.479, -1.586, -11.158], [-4.654, -1.569, -10.961], [-1.466, -4.201, -11.147], [-3.096, -2.947, -11.046], [-2.992, -8.589, -11.071], [-7.445, -7.373, -11.05], [-4.654, -4.252, -11.011], [-4.612, -7.31, -10.952], [-6.035, -8.716, -10.765], [-6.092, -2.88, -10.624], [-4.564, -11.587, -10.149], [-7.622, -11.534, -9.967], [-7.546, -5.778, -10.076], [-4.573, -5.783, -9.855], [-6.046, -11.552, -9.068], [-3.102, -11.548, -9.049], [-3.005, -8.735, -9.075], [-3.044, -2.922, -9.025], [-2.969, -5.742, -9.026], [-6.122, -5.694, -8.948], [-6.058, -8.761, -8.911], [-6.103, -2.909, -8.808], [-4.487, -8.71, -7.922], [-4.51, -2.883, -7.856], [-7.617, -8.69, -7.902], [-1.599, -2.886, -7.837], [-3.036, -0.026, -7.058], [-6.096, -0.065, -7.049], [-3.017, -5.868, -7.028], [-4.548, -1.238, -7.083], [-1.55, -1.26, -7.023], [-4.533, -7.072, -7.115], [-6.08, -5.885, -7.015], [-7.596, -7.098, -7.023], [-7.61, -10.276, -6.947], [-4.54, -10.266, -6.926], [-4.533, -4.472, -6.918], [-1.541, -4.469, -6.886], [-3.036, -11.47, -5.09], [-6.082, -11.46, -5.088], [-6.066, -5.663, -5.084], [-3.044, -5.664, -5.074], [-3.038, -8.846, -4.931], [-6.076, -8.846, -4.931], [-6.076, -3.038, -4.931], [-3.038, -3.038, -4.931], [-7.596, -10.055, -4.864], [-4.557, -10.055, -4.864], [-4.557, -4.247, -4.864], [-1.519, -4.247, -4.864], [-6.076, -1.428, -4.054], [-3.038, -1.428, -4.054], [-6.076, -7.236, -4.054], [-3.038, -7.236, -4.054], [-4.557, -1.385, -3.02], [-1.519, -1.385, -3.02], [-4.557, -7.193, -3.02], [-7.596, -7.193, -3.02], [-7.596, -10.19, -2.931], [-4.557, -10.19, -2.931], [-4.557, -4.382, -2.931], [-1.519, -4.382, -2.931], [-6.076, -10.147, -1.897], [-3.038, -10.147, -1.897], [-3.038, -4.339, -1.897], [-6.076, -4.339, -1.897], [-4.557, -1.52, -1.087], [-1.519, -1.52, -1.087], [-4.557, -7.328, -1.087], [-7.596, -7.328, -1.087], [-3.038, -2.729, -1.02], [-6.076, -2.729, -1.02], [-3.038, -8.537, -1.02], [-6.076, -8.537, -1.02], [-3.038, -0.118, -0.913], [-6.076, -0.118, -0.913], [-3.038, -5.926, -0.913], [-6.076, -5.926, -0.913], [-4.557, -1.303, 0.913], [-1.519, -1.303, 0.913], [-4.557, -7.111, 0.913], [-7.596, -7.111, 0.913], [-7.596, -10.308, 1.02], [-4.557, -10.308, 1.02], [-4.557, -4.5, 1.02], [-1.519, -4.5, 1.02], [-6.076, -11.517, 1.087], [-3.038, -11.517, 1.087], [-3.038, -5.709, 1.087], [-6.076, -5.709, 1.087], [-4.557, -2.89, 1.897], [-1.519, -2.89, 1.897], [-4.557, -8.698, 1.897], [-7.596, -8.698, 1.897], [-3.038, -2.847, 2.931], [-6.076, -2.847, 2.931], [-3.038, -8.655, 2.931], [-6.076, -8.655, 2.931], [-3.038, -0.036, 3.02], [-6.076, -0.036, 3.02], [-3.038, -5.844, 3.02], [-6.076, -5.844, 3.02], [-4.557, -11.61, 4.054], [-7.596, -11.61, 4.054], [-1.519, -5.802, 4.054], [-4.557, -5.802, 4.054], [-3.038, -2.982, 4.864], [-6.076, -2.982, 4.864], [-3.038, -8.79, 4.864], [-6.076, -8.79, 4.864], [-1.519, -4.192, 4.931], [-4.557, -4.192, 4.931], [-7.596, -10.0, 4.931], [-4.557, -10.0, 4.931], [-1.518, -1.582, 5.072], [-4.56, -1.581, 5.065], [-7.597, -7.374, 5.092], [-4.554, -7.377, 5.087], [-6.072, -8.558, 6.901], [-3.041, -8.558, 6.911], [-6.068, -2.774, 6.931], [-3.047, -2.774, 6.922], [-3.042, -0.192, 6.974], [-6.08, -0.194, 6.99], [-6.065, -5.971, 7.072], [-3.043, -5.981, 7.1], [-4.559, -1.402, 7.028], [-1.524, -1.41, 7.035], [-7.589, -7.148, 7.063], [-4.559, -7.165, 7.066], [-6.077, -10.18, 7.744], [-3.048, -10.178, 7.755], [-5.999, -4.351, 7.925], [-3.108, -4.343, 7.921], [-7.596, -10.153, 8.817], [-4.568, -10.153, 8.826], [-1.517, -4.33, 8.895], [-4.552, -4.299, 9.052], [-1.534, -1.449, 9.024], [-4.552, -1.431, 9.035], [-7.57, -7.323, 9.089], [-4.569, -7.302, 9.116], [-6.072, -1.527, 10.016], [-3.053, -1.509, 10.062], [-3.022, -7.187, 10.076], [-6.078, -7.23, 10.155], [-7.613, -10.17, 10.648], [-4.583, -10.247, 10.67], [-1.53, -4.263, 10.725], [-3.052, -8.924, 11.035], [-6.095, -11.476, 11.083], [-3.062, -11.495, 11.061], [-6.047, -8.921, 11.142], [-2.886, -2.941, 11.223], [-6.209, -2.965, 11.203], [-6.199, -5.688, 11.242], [-2.918, -5.703, 11.235], [-4.562, -4.417, 11.629], [-1.23, -1.414, 13.052], [-4.015, -8.36, 13.227], [-7.465, -5.699, 13.527], [-7.047, -10.39, 13.784], [-7.904, -8.091, 14.037], [-4.642, -10.56, 13.984], [-2.247, -3.346, 14.238], [-4.092, -2.998, 13.776], [-7.679, -10.524, 16.106], [-6.786, -5.688, 15.854], [-3.833, -3.573, 17.2], [-4.008, -10.481, 16.302], [-4.258, -1.223, 16.63], [-1.504, -3.567, 16.536], [-4.506, -5.53, 16.116], [-7.381, -7.991, 16.374], [-1.23, -1.171, 20.256], [-4.286, -3.579, 19.45], [-7.403, -5.462, 21.32], [-4.266, -7.897, 19.922], [-7.272, -10.382, 19.749], [-0.791, -2.889, 25.172], [-4.369, -5.048, 23.656], [-6.691, -8.498, 23.472], [-3.759, -10.512, 23.488], [-3.663, -1.154, 23.926]]}, "structure_relaxed_in_r2scan": {"lattice_angstrom": [[-6.077, 0.0, 0.0], [-3.038, -11.616, 0.0], [3.141, -0.136, 39.094]], "species": ["O", "O", "Ga", "O", "Eu", "Eu", "Eu", "Eu", "O", "O", "Eu", "O", "O", "O", "O", "O", "Ga", "Ga", "O", "O", "O", "Ga", "Ga", "Ga", "Ga", "Ga", "Ga", "O", "O", "O", "O", "O", "O", "O", "O", "Ga", "Ga", "Ga", "Ga", "Ga", "Ga", "Ga", "O", "O", "O", "Ga", "O", "O", "O", "O", "O", "O", "O", "O", "O", "O", "O", "O", "O", "Ga", "Ga", "Ga", "Ga", "Ga", "Ga", "Ga", "Ga", "O", "O", "O", "O", "O", "O", "O", "O", "Ga", "Ga", "Ga", "Ga", "Ga", "Ga", "Ga", "Ga", "O", "O", "O", "O", "O", "O", "O", "O", "O", "O", "O", "O", "O", "O", "O", "O", "Ga", "Ga", "Ga", "Ga", "Ga", "Ga", "Ga", "Ga", "O", "O", "O", "O", "O", "O", "O", "O", "Ga", "Ga", "Ga", "Ga", "Ga", "Ga", "Ga", "Ga", "O", "O", "O", "O", "O", "O", "O", "O", "O", "O", "O", "O", "O", "O", "O", "O", "Ga", "Ga", "Ga", "Ga", "Ga", "Ga", "Ga", "Ga", "O", "O", "O", "O", "O", "O", "O", "O", "Ga", "Ga", "Ga", "Ga", "Ga", "Ga", "Ga", "O", "O", "O", "O", "O", "O", "O", "O", "Ga", "Eu", "Eu", "Eu", "Eu", "O", "O", "O", "Ga", "O", "O", "O", "Eu", "Eu", "Eu", "Eu", "Eu", "Eu", "Eu", "Eu", "Eu", "Eu", "Eu", "Eu", "Eu", "Eu", "Eu"], "cartesian_positions_angstrom": [[-1.759, -3.118, -15.705], [-2.58, -9.601, -15.528], [-4.756, -5.858, -15.892], [-5.845, -1.133, -14.371], [-0.991, -3.077, -13.551], [-7.328, -8.029, -14.323], [-3.922, -10.33, -13.723], [-4.078, -0.5, -13.052], [-3.242, -2.747, -13.016], [-3.067, -8.341, -12.902], [-3.908, -6.071, -12.954], [-4.55, -10.023, -11.132], [-7.563, -10.092, -11.122], [-1.488, -1.59, -11.067], [-4.623, -1.556, -10.915], [-1.5, -4.185, -11.099], [-3.09, -2.914, -11.042], [-2.981, -8.65, -11.014], [-7.506, -7.383, -10.993], [-4.622, -4.239, -11.023], [-4.582, -7.314, -10.925], [-6.044, -8.703, -10.83], [-6.086, -2.881, -10.648], [-4.56, -11.595, -10.09], [-7.615, -11.545, -9.931], [-7.583, -5.772, -10.07], [-4.57, -5.758, -9.886], [-6.048, -11.562, -8.995], [-3.088, -11.568, -8.975], [-3.011, -8.734, -8.998], [-3.048, -2.912, -8.97], [-2.994, -5.735, -8.974], [-6.122, -5.706, -8.948], [-6.058, -8.749, -8.921], [-6.093, -2.909, -8.806], [-4.512, -8.706, -7.913], [-4.518, -2.878, -7.844], [-7.597, -8.689, -7.9], [-1.583, -2.884, -7.838], [-3.033, -0.045, -7.041], [-6.091, -0.072, -7.032], [-3.023, -5.88, -7.03], [-4.55, -1.258, -6.992], [-1.54, -1.277, -6.955], [-4.546, -7.086, -7.036], [-6.082, -5.885, -7.025], [-7.592, -7.102, -6.976], [-7.599, -10.27, -6.895], [-4.547, -10.268, -6.88], [-4.545, -4.471, -6.873], [-1.534, -4.47, -6.855], [-3.036, -11.459, -5.045], [-6.079, -11.452, -5.043], [-6.071, -5.655, -5.048], [-3.042, -5.656, -5.04], [-3.038, -8.846, -4.931], [-6.076, -8.846, -4.931], [-6.076, -3.038, -4.931], [-3.038, -3.038, -4.931], [-7.596, -10.055, -4.864], [-4.557, -10.055, -4.864], [-4.557, -4.247, -4.864], [-1.519, -4.247, -4.864], [-6.076, -1.428, -4.054], [-3.038, -1.428, -4.054], [-6.076, -7.236, -4.054], [-3.038, -7.236, -4.054], [-4.557, -1.385, -3.02], [-1.519, -1.385, -3.02], [-4.557, -7.193, -3.02], [-7.596, -7.193, -3.02], [-7.596, -10.19, -2.931], [-4.557, -10.19, -2.931], [-4.557, -4.382, -2.931], [-1.519, -4.382, -2.931], [-6.076, -10.147, -1.897], [-3.038, -10.147, -1.897], [-3.038, -4.339, -1.897], [-6.076, -4.339, -1.897], [-4.557, -1.52, -1.087], [-1.519, -1.52, -1.087], [-4.557, -7.328, -1.087], [-7.596, -7.328, -1.087], [-3.038, -2.729, -1.02], [-6.076, -2.729, -1.02], [-3.038, -8.537, -1.02], [-6.076, -8.537, -1.02], [-3.038, -0.118, -0.913], [-6.076, -0.118, -0.913], [-3.038, -5.926, -0.913], [-6.076, -5.926, -0.913], [-4.557, -1.303, 0.913], [-1.519, -1.303, 0.913], [-4.557, -7.111, 0.913], [-7.596, -7.111, 0.913], [-7.596, -10.308, 1.02], [-4.557, -10.308, 1.02], [-4.557, -4.5, 1.02], [-1.519, -4.5, 1.02], [-6.076, -11.517, 1.087], [-3.038, -11.517, 1.087], [-3.038, -5.709, 1.087], [-6.076, -5.709, 1.087], [-4.557, -2.89, 1.897], [-1.519, -2.89, 1.897], [-4.557, -8.698, 1.897], [-7.596, -8.698, 1.897], [-3.038, -2.847, 2.931], [-6.076, -2.847, 2.931], [-3.038, -8.655, 2.931], [-6.076, -8.655, 2.931], [-3.038, -0.036, 3.02], [-6.076, -0.036, 3.02], [-3.038, -5.844, 3.02], [-6.076, -5.844, 3.02], [-4.557, -11.61, 4.054], [-7.596, -11.61, 4.054], [-1.519, -5.802, 4.054], [-4.557, -5.802, 4.054], [-3.038, -2.982, 4.864], [-6.076, -2.982, 4.864], [-3.038, -8.79, 4.864], [-6.076, -8.79, 4.864], [-1.519, -4.192, 4.931], [-4.557, -4.192, 4.931], [-7.596, -10.0, 4.931], [-4.557, -10.0, 4.931], [-1.52, -1.581, 5.034], [-4.559, -1.585, 5.023], [-7.594, -7.387, 5.044], [-4.551, -7.394, 5.042], [-6.082, -8.574, 6.876], [-3.027, -8.575, 6.888], [-6.061, -2.765, 6.865], [-3.052, -2.764, 6.866], [-3.06, -0.153, 6.951], [-6.07, -0.149, 6.95], [-6.053, -5.966, 6.968], [-3.032, -5.974, 6.996], [-4.565, -1.376, 7.022], [-1.523, -1.359, 7.01], [-7.578, -7.157, 7.058], [-4.548, -7.175, 7.06], [-6.119, -10.166, 7.832], [-3.021, -10.169, 7.847], [-5.996, -4.358, 7.863], [-3.093, -4.351, 7.868], [-7.601, -10.16, 8.949], [-4.577, -10.139, 8.832], [-1.504, -4.352, 8.801], [-4.547, -4.312, 8.977], [-1.524, -1.48, 8.917], [-4.571, -1.46, 8.984], [-7.544, -7.324, 9.017], [-4.548, -7.265, 9.021], [-6.1, -1.486, 9.983], [-3.035, -1.47, 9.965], [-3.004, -7.231, 10.022], [-6.045, -7.265, 10.107], [-7.652, -10.229, 10.926], [-4.59, -10.202, 10.704], [-1.514, -4.38, 10.646], [-3.131, -8.841, 11.039], [-5.978, -11.558, 11.059], [-3.161, -11.52, 10.996], [-5.938, -8.842, 11.15], [-2.88, -2.994, 11.02], [-6.241, -2.992, 11.085], [-6.166, -5.69, 11.127], [-2.864, -5.733, 11.125], [-4.529, -4.298, 11.421], [-1.588, -1.824, 12.854], [-3.931, -7.965, 13.213], [-7.114, -5.788, 13.594], [-6.989, -10.075, 13.989], [-7.92, -7.958, 14.216], [-4.78, -9.766, 14.273], [-2.136, -3.75, 13.953], [-4.191, -4.05, 13.902], [-7.725, -10.572, 16.315], [-6.838, -5.695, 16.015], [-3.68, -3.496, 17.222], [-4.063, -10.595, 16.239], [-4.415, -1.461, 16.197], [-1.579, -3.552, 16.259], [-4.638, -5.536, 16.626], [-7.554, -7.821, 16.526], [-1.202, -1.406, 19.678], [-4.214, -3.207, 19.366], [-7.335, -5.552, 19.979], [-4.14, -8.074, 19.514], [-7.302, -10.653, 18.7], [-0.889, -2.989, 23.692], [-4.474, -5.305, 22.39], [-6.954, -8.721, 22.066], [-3.946, -10.81, 22.353], [-3.858, -1.262, 22.598]]}}], "notes_on_the_results": {"notes": ["in cell 1 one or more of the contact's atoms have at least four O neighbours, as in their oxide, which the mixed layer's thickness can miss; the barrier is that of this reacted interface", "in cells 1 and 2 the two interfaces together hold much more O than the semiconductor's formula gives, as the search could add and remove atoms; a real contact with less O to draw on could have another barrier", "in cell 1 none of the contact's atoms is clear of the semiconductor's, so the Fermi level is the reacted layer's, which needn't be a metal", "the relaxation of cell 1 stopped before it had settled, so those values aren't a fully relaxed interface's", "at electron barriers under 0.31 eV the Fermi level is inside r²SCAN's own conduction band, whose electrons may hold the barrier up", "in all of its cells the two crystals have mixed, so the interface isn't abrupt: the barrier there is that of the mixed layer found, and not of the contact's own crystal and face, and the interface energy includes the heat of that reaction, as far as this thin cell and short search let it go", "the search could add or remove atoms at the chemical potentials given, as if from a reservoir, and the interface energy includes what that gained; had the two crystals been their only source, with pure elements left over, the same cells would give −2.68 J/m², or less if those elements reacted in turn", "in cell 1 the thin contact has sheared, changed its structure or lost its order, as most atoms in its middle have left its crystal's sites, and the interface energy includes what that gained", "the learned potential has this contact's own cell up to 8% from r²SCAN's, so its choice of cells, and the strain energy that the interface energy rests on, are less sure", "the valence edge is the highest level on the k-mesh, without spin–orbit coupling, so the gap and the hole barrier may be a little over this method's converged values"]}, "run_times": ["structure search with the learned potential PET-MAD, 3 runs (190 to 197 atoms): 1,066 to 1,301 s each on 16 vCPUs (AMD EPYC).", "r²SCAN relaxation, 3 runs (190 to 197 atoms): 2,334 to 3,941 s each on 16 vCPUs (AMD EPYC).", "r²SCAN single point, with no result: 20,776 s on 16 vCPUs (AMD EPYC).", "r²SCAN single point, 2 runs (192 to 197 atoms): 617 to 798 s each on 16 vCPUs (AMD EPYC)."]}